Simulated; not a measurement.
{"material": "amorphous Al₀.₈In₀.₂O₁.₅ on GaN", "family": "amorphous insulators on GaN and silicon carbide", "design": {"channel": "GaN", "host": "Al", "guest": "In", "share": 0.2, "nitrogen": 0}, "what": "one periodic stack of amorphous Al₀.₈In₀.₂O₁.₅ and GaN(0001), with two interfaces", "formula": "Al40Ga120In10H18N120O84", "method": "Quenched from the melt with the learned potential PET-MAD, and partly relaxed in r²SCAN with the channel's inner planes held. The barriers use this stack's line-up, HSE06 edges for the channel, and dielectric-dependent PBE0 edges for the vibrating glass. The channel is two mirrored halves, whose backs are capped with hydrogen and face each other across a gap.", "check_against_measurements": {"summary": "Barriers for holes were compared with 18 photoemission values from three groups, mostly of simple oxides on GaN. A change of insulator within one group's values was 0.63 eV off, against 1.03 eV for predicting no change, but among the metal oxides alone it was hardly better than predicting no change. Barriers for electrons failed the same check (1.6 eV off, no better than no change), and oxynitrides, the interface's own dipole and the other properties are unchecked.", "properties": {"barrier for holes": {"bar": "missed, with an error in a change of 0.63 eV, where 0.5 was allowed and predicting no change gives 1.03", "least_change_taken_as_resolved": "0.65 eV"}}, "failed": {"barrier for electrons": "an error in a change of 1.63 eV, against a bar of 0.50 and 1.60 for predicting no change"}}, "known_limit": "Against 12 measured cases on GaN and SiC, ten of this method's conduction edges were within about 0.8 eV, as often high as low. MgO's was about 3 eV too low, and that of an oxide of Al and Ti 1.5 eV too high. So a change in the barrier for electrons between insulators was no better than predicting none.", "caveats": ["By our own rule, a cell is partly crystallised if its cations' strongest Bragg peak is over half a perfect crystal's. Glassy ones have 0.15 to 0.4 of it, and some lie between.", "The hybrid's gaps of these glasses can miss those of real films by about 2 eV either way. Silica's is 9.9 eV against a measured 8.9 (Afanas'ev and Stesmans, 2000), and MgO's barriers on GaN are 2.3 eV for holes and 0.1 for electrons, against a measured 1.2 and 2.8 (Supardan and colleagues, 2019)."], "against_photoemission": "This very pair wasn't compared. In the check's Al₂O₃ on GaN, the insulator's conduction edge over the channel's valence edge is 0.13 eV above the median of 3 series of measurements (whose values span 0.8 eV), and the barrier for holes is within 0.1 eV of the median of 2 series of measurements (whose values span 0.8 eV). This design may miss by another amount.", "quench_ps": 13.8, "partly_crystallised": false, "strongest_bragg_peak_of_the_cations": 0.347, "barriers_ev": {"electrons": 1.116, "holes": 1.304}, "r2scan_gap_at_one_k_point_ev": 1.473, "largest_force_left_ev_angstrom": 0.055, "structure_from_learned_potential": {"lattice_angstrom": [[9.567, 5.524, 0.0], [-9.567, 5.524, 0.0], [0.0, 0.0, 45.557]], "sites_fractional": [["Ga", 0.0025, 0.5039, 0.6135], ["Ga", 0.1678, 0.8383, 0.6164], ["Ga", 0.9965, 0.0045, 0.6169], ["Ga", 0.1736, 0.3404, 0.614], ["Ga", 0.3377, 0.668, 0.6154], ["Ga", 0.3366, 0.1701, 0.6161], ["Ga", 0.4999, 0.5004, 0.6169], ["Ga", 0.6708, 0.8426, 0.619], ["Ga", 0.5031, 0.0051, 0.6167], ["Ga", 0.6697, 0.3367, 0.6152], ["Ga", 0.8362, 0.6718, 0.6174], ["Ga", 0.8338, 0.1705, 0.616], ["N", 0.1713, 0.6727, 0.6023], ["N", 0.3357, 0.003, 0.6019], ["N", 0.1677, 0.1673, 0.6027], ["N", 0.3396, 0.5047, 0.5999], ["N", 0.5039, 0.8395, 0.6026], ["N", 0.5026, 0.3355, 0.6016], ["N", 0.6683, 0.6722, 0.6044], ["N", 0.8326, 0.0042, 0.6017], ["N", 0.6678, 0.1696, 0.6018], ["N", 0.8344, 0.5058, 0.6011], ["N", 0.0007, 0.8382, 0.6026], ["N", 0.0014, 0.335, 0.6011], ["Ga", 0.1681, 0.6682, 0.559], ["Ga", 0.3339, 0.0003, 0.5592], ["Ga", 0.1666, 0.166, 0.5593], ["Ga", 0.3346, 0.5008, 0.5582], ["Ga", 0.5012, 0.8345, 0.5596], ["Ga", 0.5001, 0.3337, 0.559], ["Ga", 0.6669, 0.6678, 0.5603], ["Ga", 0.8328, 0.9999, 0.5592], ["Ga", 0.6667, 0.1667, 0.559], ["Ga", 0.8331, 0.501, 0.5587], ["Ga", 0.9998, 0.8338, 0.5595], ["Ga", 0.9998, 0.3329, 0.5586], ["N", 0.0, 0.5, 0.5448], ["N", 0.1667, 0.8333, 0.5448], ["N", 0.0, 0.0, 0.5448], ["N", 0.1667, 0.3333, 0.5448], ["N", 0.3333, 0.6667, 0.5448], ["N", 0.3333, 0.1667, 0.5448], ["N", 0.5, 0.5, 0.5448], ["N", 0.6667, 0.8333, 0.5448], ["N", 0.5, 0.0, 0.5448], ["N", 0.6667, 0.3333, 0.5448], ["N", 0.8333, 0.6667, 0.5448], ["N", 0.8333, 0.1667, 0.5448], ["Ga", 0.0, 0.5, 0.5019], ["Ga", 0.1667, 0.8333, 0.5019], ["Ga", 0.0, 0.0, 0.5019], ["Ga", 0.1667, 0.3333, 0.5019], ["Ga", 0.3333, 0.6667, 0.5019], ["Ga", 0.3333, 0.1667, 0.5019], ["Ga", 0.5, 0.5, 0.5019], ["Ga", 0.6667, 0.8333, 0.5019], ["Ga", 0.5, 0.0, 0.5019], ["Ga", 0.6667, 0.3333, 0.5019], ["Ga", 0.8333, 0.6667, 0.5019], ["Ga", 0.8333, 0.1667, 0.5019], ["N", 0.1667, 0.6667, 0.4878], ["N", 0.3333, 1.0, 0.4878], ["N", 0.1667, 0.1667, 0.4878], ["N", 0.3333, 0.5, 0.4878], ["N", 0.5, 0.8333, 0.4878], ["N", 0.5, 0.3333, 0.4878], ["N", 0.6667, 0.6667, 0.4878], ["N", 0.8333, 1.0, 0.4878], ["N", 0.6667, 0.1667, 0.4878], ["N", 0.8333, 0.5, 0.4878], ["N", 0.0, 0.8333, 0.4878], ["N", 1.0, 0.3333, 0.4878], ["Ga", 0.1667, 0.6667, 0.4448], ["Ga", 0.3333, 1.0, 0.4448], ["Ga", 0.1667, 0.1667, 0.4448], ["Ga", 0.3333, 0.5, 0.4448], ["Ga", 0.5, 0.8333, 0.4448], ["Ga", 0.5, 0.3333, 0.4448], ["Ga", 0.6667, 0.6667, 0.4448], ["Ga", 0.8333, 1.0, 0.4448], ["Ga", 0.6667, 0.1667, 0.4448], ["Ga", 0.8333, 0.5, 0.4448], ["Ga", 0.0, 0.8333, 0.4448], ["Ga", 1.0, 0.3333, 0.4448], ["N", 0.0, 0.5, 0.4308], ["N", 0.1667, 0.8333, 0.4308], ["N", 0.0, 0.0, 0.4308], ["N", 0.1667, 0.3333, 0.4308], ["N", 0.3333, 0.6667, 0.4308], ["N", 0.3333, 0.1667, 0.4308], ["N", 0.5, 0.5, 0.4308], ["N", 0.6667, 0.8333, 0.4308], ["N", 0.5, 0.0, 0.4308], ["N", 0.6667, 0.3333, 0.4308], ["N", 0.8333, 0.6667, 0.4308], ["N", 0.8333, 0.1667, 0.4308], ["Ga", 0.0, 0.5, 0.3878], ["Ga", 0.1667, 0.8333, 0.3878], ["Ga", 0.0, 0.0, 0.3878], ["Ga", 0.1667, 0.3333, 0.3878], ["Ga", 0.3333, 0.6667, 0.3878], ["Ga", 0.3333, 0.1667, 0.3878], ["Ga", 0.5, 0.5, 0.3878], ["Ga", 0.6667, 0.8333, 0.3878], ["Ga", 0.5, 0.0, 0.3878], ["Ga", 0.6667, 0.3333, 0.3878], ["Ga", 0.8333, 0.6667, 0.3878], ["Ga", 0.8333, 0.1667, 0.3878], ["N", 0.1667, 0.6667, 0.3738], ["N", 0.3333, 1.0, 0.3738], ["N", 0.1667, 0.1667, 0.3738], ["N", 0.3333, 0.5, 0.3738], ["N", 0.5, 0.8333, 0.3738], ["N", 0.5, 0.3333, 0.3738], ["N", 0.6667, 0.6667, 0.3738], ["N", 0.8333, 1.0, 0.3738], ["N", 0.6667, 0.1667, 0.3738], ["N", 0.8333, 0.5, 0.3738], ["N", 0.0, 0.8333, 0.3738], ["N", 1.0, 0.3333, 0.3738], ["H", 0.3333, 1.0, 0.3514], ["H", 0.1667, 0.1667, 0.3514], ["H", 0.3333, 0.5, 0.3514], ["H", 0.5, 0.8333, 0.3514], ["H", 0.6667, 0.6667, 0.3514], ["H", 0.6667, 0.1667, 0.3514], ["H", 0.8333, 0.5, 0.3514], ["H", 0.0, 0.8333, 0.3514], ["H", 1.0, 0.3333, 0.3514], ["Ga", 0.0011, 0.495, 0.002], ["Ga", 0.1643, 0.8357, 0.9987], ["Ga", 0.9995, 0.9973, 0.001], ["Ga", 0.1695, 0.3337, 0.0002], ["Ga", 0.3286, 0.6646, 0.9985], ["Ga", 0.332, 0.1639, 0.9986], ["Ga", 0.4965, 0.4948, 0.9998], ["Ga", 0.6659, 0.8266, 0.0017], ["Ga", 0.4938, 0.9922, 0.0038], ["Ga", 0.6673, 0.3273, 0.0012], ["Ga", 0.8305, 0.6595, 0.0012], ["Ga", 0.8294, 0.1588, 0.0015], ["N", 0.1653, 0.6683, 0.0137], ["N", 0.3297, 0.9991, 0.0148], ["N", 0.1661, 0.1655, 0.0139], ["N", 0.3339, 0.5023, 0.0143], ["N", 0.4975, 0.8253, 0.0139], ["N", 0.4996, 0.3291, 0.0132], ["N", 0.664, 0.6595, 0.0148], ["N", 0.8321, 0.9942, 0.0149], ["N", 0.6635, 0.1593, 0.0154], ["N", 0.8338, 0.4948, 0.0146], ["N", 0.9966, 0.8286, 0.0137], ["N", 0.9983, 0.3256, 0.0141], ["Ga", 0.1674, 0.6679, 0.0568], ["Ga", 0.3321, 0.0003, 0.0573], ["Ga", 0.1671, 0.167, 0.0568], ["Ga", 0.3338, 0.501, 0.0569], ["Ga", 0.4994, 0.8313, 0.0572], ["Ga", 0.4995, 0.3326, 0.0566], ["Ga", 0.6661, 0.6653, 0.0574], ["Ga", 0.8336, 0.9993, 0.0575], ["Ga", 0.6668, 0.1662, 0.0578], ["Ga", 0.8335, 0.4993, 0.0574], ["Ga", 0.9999, 0.8327, 0.0569], ["Ga", 0.0001, 0.332, 0.0572], ["N", 0.0, 0.5, 0.0711], ["N", 0.1667, 0.8333, 0.0711], ["N", 0.0, 0.0, 0.0711], ["N", 0.1667, 0.3333, 0.0711], ["N", 0.3333, 0.6667, 0.0711], ["N", 0.3333, 0.1667, 0.0711], ["N", 0.5, 0.5, 0.0711], ["N", 0.6667, 0.8333, 0.0711], ["N", 0.5, 0.0, 0.0711], ["N", 0.6667, 0.3333, 0.0711], ["N", 0.8333, 0.6667, 0.0711], ["N", 0.8333, 0.1667, 0.0711], ["Ga", 0.0, 0.5, 0.114], ["Ga", 0.1667, 0.8333, 0.114], ["Ga", 0.0, 0.0, 0.114], ["Ga", 0.1667, 0.3333, 0.114], ["Ga", 0.3333, 0.6667, 0.114], ["Ga", 0.3333, 0.1667, 0.114], ["Ga", 0.5, 0.5, 0.114], ["Ga", 0.6667, 0.8333, 0.114], ["Ga", 0.5, 0.0, 0.114], ["Ga", 0.6667, 0.3333, 0.114], ["Ga", 0.8333, 0.6667, 0.114], ["Ga", 0.8333, 0.1667, 0.114], ["N", 0.1667, 0.6667, 0.1281], ["N", 0.3333, 1.0, 0.1281], ["N", 0.1667, 0.1667, 0.1281], ["N", 0.3333, 0.5, 0.1281], ["N", 0.5, 0.8333, 0.1281], ["N", 0.5, 0.3333, 0.1281], ["N", 0.6667, 0.6667, 0.1281], ["N", 0.8333, 1.0, 0.1281], ["N", 0.6667, 0.1667, 0.1281], ["N", 0.8333, 0.5, 0.1281], ["N", 0.0, 0.8333, 0.1281], ["N", 1.0, 0.3333, 0.1281], ["Ga", 0.1667, 0.6667, 0.171], ["Ga", 0.3333, 1.0, 0.171], ["Ga", 0.1667, 0.1667, 0.171], ["Ga", 0.3333, 0.5, 0.171], ["Ga", 0.5, 0.8333, 0.171], ["Ga", 0.5, 0.3333, 0.171], ["Ga", 0.6667, 0.6667, 0.171], ["Ga", 0.8333, 1.0, 0.171], ["Ga", 0.6667, 0.1667, 0.171], ["Ga", 0.8333, 0.5, 0.171], ["Ga", 0.0, 0.8333, 0.171], ["Ga", 1.0, 0.3333, 0.171], ["N", 0.0, 0.5, 0.1851], ["N", 0.1667, 0.8333, 0.1851], ["N", 0.0, 0.0, 0.1851], ["N", 0.1667, 0.3333, 0.1851], ["N", 0.3333, 0.6667, 0.1851], ["N", 0.3333, 0.1667, 0.1851], ["N", 0.5, 0.5, 0.1851], ["N", 0.6667, 0.8333, 0.1851], ["N", 0.5, 0.0, 0.1851], ["N", 0.6667, 0.3333, 0.1851], ["N", 0.8333, 0.6667, 0.1851], ["N", 0.8333, 0.1667, 0.1851], ["Ga", 0.0, 0.5, 0.228], ["Ga", 0.1667, 0.8333, 0.228], ["Ga", 0.0, 0.0, 0.228], ["Ga", 0.1667, 0.3333, 0.228], ["Ga", 0.3333, 0.6667, 0.228], ["Ga", 0.3333, 0.1667, 0.228], ["Ga", 0.5, 0.5, 0.228], ["Ga", 0.6667, 0.8333, 0.228], ["Ga", 0.5, 0.0, 0.228], ["Ga", 0.6667, 0.3333, 0.228], ["Ga", 0.8333, 0.6667, 0.228], ["Ga", 0.8333, 0.1667, 0.228], ["N", 0.1667, 0.6667, 0.2421], ["N", 0.3333, 1.0, 0.2421], ["N", 0.1667, 0.1667, 0.2421], ["N", 0.3333, 0.5, 0.2421], ["N", 0.5, 0.8333, 0.2421], ["N", 0.5, 0.3333, 0.2421], ["N", 0.6667, 0.6667, 0.2421], ["N", 0.8333, 1.0, 0.2421], ["N", 0.6667, 0.1667, 0.2421], ["N", 0.8333, 0.5, 0.2421], ["N", 0.0, 0.8333, 0.2421], ["N", 1.0, 0.3333, 0.2421], ["H", 0.3333, 1.0, 0.2645], ["H", 0.1667, 0.1667, 0.2645], ["H", 0.3333, 0.5, 0.2645], ["H", 0.5, 0.8333, 0.2645], ["H", 0.6667, 0.6667, 0.2645], ["H", 0.6667, 0.1667, 0.2645], ["H", 0.8333, 0.5, 0.2645], ["H", 0.0, 0.8333, 0.2645], ["H", 1.0, 0.3333, 0.2645], ["O", 0.1534, 0.7736, 0.8578], ["Al", 0.8389, 0.0267, 0.6819], ["O", 0.3391, 0.8808, 0.9069], ["O", 0.0286, 0.7764, 0.7189], ["O", 0.0812, 0.9354, 0.7628], ["O", 0.1887, 0.8794, 0.9584], ["Al", 0.1622, 0.4809, 0.7385], ["Al", 0.1625, 0.4988, 0.9425], ["Al", 0.1549, 0.211, 0.713], ["O", 0.8303, 0.172, 0.657], ["Al", 0.9431, 0.5996, 0.731], ["Al", 0.8239, 0.1191, 0.8777], ["In", 0.9693, 0.6269, 0.8311], ["O", 0.8567, 0.6644, 0.6583], ["O", 0.3076, 0.6274, 0.7544], ["Al", 0.6588, 0.2676, 0.8894], ["Al", 0.6755, 0.8244, 0.8868], ["Al", 0.6097, 0.9565, 0.8377], ["O", 0.4653, 0.2991, 0.8205], ["Al", 0.1214, 0.984, 0.7992], ["Al", 0.2082, 0.4902, 0.8257], ["Al", 0.5071, 0.7771, 0.6771], ["Al", 0.2653, 0.8376, 0.8273], ["O", 0.0717, 0.3754, 0.8014], ["O", 0.1858, 0.4913, 0.7014], ["In", 0.6528, 0.18, 0.687], ["Al", 0.3145, 0.3258, 0.9387], ["O", 0.3688, 0.6595, 0.6545], ["O", 0.0436, 0.4846, 0.8473], ["O", 0.892, 0.6691, 0.8702], ["O", 0.7851, 0.1023, 0.9614], ["O", 0.8689, 0.1588, 0.7779], ["O", 0.1471, 0.3112, 0.748], ["O", 0.7783, 0.4306, 0.8239], ["In", 0.017, 0.9878, 0.8651], ["O", 0.9945, 0.181, 0.6994], ["O", 0.4564, 0.8326, 0.7084], ["Al", 0.6257, 0.4548, 0.8241], ["O", 0.8178, 0.8659, 0.7752], ["Al", 0.3264, 0.8527, 0.9437], ["O", 0.0712, 0.9045, 0.9053], ["O", 0.1446, 0.0486, 0.7097], ["O", 0.307, 0.1742, 0.9587], ["O", 0.5408, 0.8638, 0.7585], ["Al", 0.4343, 0.5204, 0.8736], ["Al", 0.4708, 0.7054, 0.7322], ["O", 0.7602, 0.1277, 0.8388], ["In", 0.4693, 0.6913, 0.7917], ["Al", 0.4749, 0.9887, 0.8833], ["O", 0.9853, 0.4979, 0.6535], ["In", 0.8611, 0.2973, 0.8119], ["O", 0.4865, 0.9819, 0.9629], ["Al", 0.8417, 0.5036, 0.6692], ["O", 0.5046, 0.696, 0.8788], ["O", 0.701, 0.6893, 0.9096], ["In", 0.8505, 0.4873, 0.9387], ["O", 0.5951, 0.1235, 0.9132], ["O", 0.1637, 0.1823, 0.9193], ["O", 0.4808, 0.6286, 0.6992], ["O", 0.6976, 0.2999, 0.962], ["O", 0.6322, 0.9687, 0.8772], ["Al", 0.6588, 0.6451, 0.9463], ["Al", 0.8305, 0.9787, 0.9457], ["O", 0.3179, 0.3407, 0.7001], ["O", 0.2124, 0.3853, 0.9609], ["O", 0.1241, 0.4194, 0.9079], ["O", 0.1892, 0.3713, 0.6529], ["O", 0.9768, 0.8887, 0.8228], ["Al", 0.0124, 0.4454, 0.885], ["O", 0.9516, 0.9879, 0.6566], ["O", 0.5506, 0.6324, 0.7559], ["O", 0.576, 0.1254, 0.7443], ["Al", 0.4411, 0.3199, 0.6791], ["In", 0.3536, 0.3144, 0.7833], ["O", 0.8083, 0.9821, 0.9086], ["In", 0.0048, 0.866, 0.6812], ["O", 0.2829, 0.6815, 0.811], ["Al", 0.3329, 0.4942, 0.6776], ["O", 0.4928, 0.015, 0.658], ["Al", 0.7241, 0.5811, 0.8844], ["O", 0.3722, 0.4038, 0.904], ["Al", 0.187, 0.2809, 0.8846], ["Al", 0.5166, 0.2443, 0.7418], ["O", 0.5456, 0.2895, 0.7041], ["Al", 0.0509, 0.2307, 0.7806], ["Al", 0.4517, 0.947, 0.7356], ["O", 0.0024, 0.1743, 0.8717], ["O", 0.9894, 0.9941, 0.9599], ["Al", 0.0621, 0.7519, 0.8899], ["O", 0.1773, 0.8739, 0.6567], ["O", 0.8315, 0.6433, 0.7517], ["O", 0.7031, 0.432, 0.9043], ["O", 0.7249, 0.0575, 0.7067], ["O", 0.0186, 0.5885, 0.9076], ["O", 0.8608, 0.4674, 0.7055], ["O", 0.3562, 0.1653, 0.6571], ["Al", 0.6429, 0.1275, 0.9489], ["O", 0.6715, 0.8741, 0.6598], ["O", 0.4378, 0.9222, 0.8437], ["Al", 0.6663, 0.5787, 0.7665], ["O", 0.2312, 0.1591, 0.8639], ["O", 0.6967, 0.6217, 0.8062], ["O", 0.798, 0.622, 0.961], ["O", 0.7949, 0.8617, 0.8572], ["O", 0.3514, 0.4825, 0.8046], ["O", 0.1436, 0.1592, 0.7978], ["Al", 0.2216, 0.984, 0.7365], ["Al", 0.3671, 0.1569, 0.844], ["O", 0.5728, 0.3946, 0.7662], ["O", 0.6308, 0.8391, 0.8166], ["In", 0.0166, 0.3509, 0.6753], ["O", 0.4708, 0.4624, 0.6563], ["O", 0.0565, 0.5584, 0.7521], ["O", 0.8353, 0.2895, 0.8879], ["O", 0.6906, 0.3504, 0.6559], ["O", 0.3506, 0.9974, 0.7096], ["O", 0.2624, 0.4343, 0.858], ["O", 0.5005, 0.4975, 0.9589], ["O", 0.1108, 0.7502, 0.8], ["O", 0.2712, 0.0073, 0.8205], ["O", 0.5039, 0.163, 0.868], ["In", 0.7551, 0.9925, 0.7483], ["Al", 0.2021, 0.7039, 0.7724], ["O", 0.3386, 0.1621, 0.7535], ["Al", 0.336, 0.0044, 0.6718], ["O", 0.2921, 0.8738, 0.7572], ["Al", 0.1428, 0.0269, 0.9364], ["Al", 0.915, 0.8358, 0.7453], ["O", 0.5861, 0.5048, 0.8594], ["O", 0.8482, 0.9019, 0.7164], ["Al", 0.7883, 0.8201, 0.8146], ["O", 0.6951, 0.8128, 0.9612], ["O", 0.2934, 0.6778, 0.9568], ["O", 0.0104, 0.4789, 0.9617]]}, "structure_after_r2scan": {"lattice_angstrom": [[9.567, 5.524, 0.0], [-9.567, 5.524, 0.0], [0.0, 0.0, 45.557]], "sites_fractional": [["Ga", 0.0025, 0.5036, 0.6134], ["Ga", 0.1676, 0.8383, 0.6162], ["Ga", 0.9963, 0.0037, 0.6166], ["Ga", 0.173, 0.3403, 0.614], ["Ga", 0.338, 0.6677, 0.6152], ["Ga", 0.3367, 0.1699, 0.6159], ["Ga", 0.4994, 0.4997, 0.6165], ["Ga", 0.6704, 0.8422, 0.6186], ["Ga", 0.5028, 0.0049, 0.6164], ["Ga", 0.6701, 0.3364, 0.6151], ["Ga", 0.8361, 0.6714, 0.6171], ["Ga", 0.834, 0.1703, 0.6158], ["N", 0.1713, 0.6726, 0.6023], ["N", 0.3355, 0.0029, 0.6017], ["N", 0.1678, 0.1675, 0.6028], ["N", 0.3392, 0.5042, 0.5998], ["N", 0.5038, 0.8393, 0.6024], ["N", 0.5029, 0.3352, 0.6016], ["N", 0.6681, 0.6717, 0.6043], ["N", 0.8326, 0.0039, 0.6015], ["N", 0.668, 0.1694, 0.6017], ["N", 0.8346, 0.5056, 0.601], ["N", 0.0006, 0.8379, 0.6025], ["N", 0.0014, 0.3351, 0.601], ["Ga", 0.168, 0.6681, 0.5592], ["Ga", 0.334, 0.0004, 0.5592], ["Ga", 0.1666, 0.1662, 0.5594], ["Ga", 0.3346, 0.5007, 0.5582], ["Ga", 0.5012, 0.8346, 0.5596], ["Ga", 0.5003, 0.3337, 0.559], ["Ga", 0.6667, 0.6677, 0.5603], ["Ga", 0.8327, 0.0001, 0.5592], ["Ga", 0.6667, 0.1667, 0.559], ["Ga", 0.833, 0.501, 0.5587], ["Ga", 0.9998, 0.8338, 0.5595], ["Ga", 0.9998, 0.3329, 0.5586], ["N", 0.0, 0.5, 0.5448], ["N", 0.1667, 0.8333, 0.5448], ["N", 0.0, 0.0, 0.5448], ["N", 0.1667, 0.3333, 0.5448], ["N", 0.3333, 0.6667, 0.5448], ["N", 0.3333, 0.1667, 0.5448], ["N", 0.5, 0.5, 0.5448], ["N", 0.6667, 0.8333, 0.5448], ["N", 0.5, 0.0, 0.5448], ["N", 0.6667, 0.3333, 0.5448], ["N", 0.8333, 0.6667, 0.5448], ["N", 0.8333, 0.1667, 0.5448], ["Ga", 0.0, 0.5, 0.5019], ["Ga", 0.1667, 0.8333, 0.5019], ["Ga", 0.0, 0.0, 0.5019], ["Ga", 0.1667, 0.3333, 0.5019], ["Ga", 0.3333, 0.6667, 0.5019], ["Ga", 0.3333, 0.1667, 0.5019], ["Ga", 0.5, 0.5, 0.5019], ["Ga", 0.6667, 0.8333, 0.5019], ["Ga", 0.5, 0.0, 0.5019], ["Ga", 0.6667, 0.3333, 0.5019], ["Ga", 0.8333, 0.6667, 0.5019], ["Ga", 0.8333, 0.1667, 0.5019], ["N", 0.1667, 0.6667, 0.4878], ["N", 0.3333, 1.0, 0.4878], ["N", 0.1667, 0.1667, 0.4878], ["N", 0.3333, 0.5, 0.4878], ["N", 0.5, 0.8333, 0.4878], ["N", 0.5, 0.3333, 0.4878], ["N", 0.6667, 0.6667, 0.4878], ["N", 0.8333, 1.0, 0.4878], ["N", 0.6667, 0.1667, 0.4878], ["N", 0.8333, 0.5, 0.4878], ["N", 0.0, 0.8333, 0.4878], ["N", 1.0, 0.3333, 0.4878], ["Ga", 0.1667, 0.6667, 0.4448], ["Ga", 0.3333, 1.0, 0.4448], ["Ga", 0.1667, 0.1667, 0.4448], ["Ga", 0.3333, 0.5, 0.4448], ["Ga", 0.5, 0.8333, 0.4448], ["Ga", 0.5, 0.3333, 0.4448], ["Ga", 0.6667, 0.6667, 0.4448], ["Ga", 0.8333, 1.0, 0.4448], ["Ga", 0.6667, 0.1667, 0.4448], ["Ga", 0.8333, 0.5, 0.4448], ["Ga", 0.0, 0.8333, 0.4448], ["Ga", 1.0, 0.3333, 0.4448], ["N", 0.0, 0.5, 0.4308], ["N", 0.1667, 0.8333, 0.4308], ["N", 0.0, 0.0, 0.4308], ["N", 0.1667, 0.3333, 0.4308], ["N", 0.3333, 0.6667, 0.4308], ["N", 0.3333, 0.1667, 0.4308], ["N", 0.5, 0.5, 0.4308], ["N", 0.6667, 0.8333, 0.4308], ["N", 0.5, 0.0, 0.4308], ["N", 0.6667, 0.3333, 0.4308], ["N", 0.8333, 0.6667, 0.4308], ["N", 0.8333, 0.1667, 0.4308], ["Ga", 0.0, 0.5, 0.3878], ["Ga", 0.1667, 0.8333, 0.3878], ["Ga", 0.0, 0.0, 0.3878], ["Ga", 0.1667, 0.3333, 0.3878], ["Ga", 0.3333, 0.6667, 0.3878], ["Ga", 0.3333, 0.1667, 0.3878], ["Ga", 0.5, 0.5, 0.3878], ["Ga", 0.6667, 0.8333, 0.3878], ["Ga", 0.5, 0.0, 0.3878], ["Ga", 0.6667, 0.3333, 0.3878], ["Ga", 0.8333, 0.6667, 0.3878], ["Ga", 0.8333, 0.1667, 0.3878], ["N", 0.1667, 0.6667, 0.3738], ["N", 0.3333, 1.0, 0.3738], ["N", 0.1667, 0.1667, 0.3738], ["N", 0.3333, 0.5, 0.3738], ["N", 0.5, 0.8333, 0.3738], ["N", 0.5, 0.3333, 0.3738], ["N", 0.6667, 0.6667, 0.3738], ["N", 0.8333, 1.0, 0.3738], ["N", 0.6667, 0.1667, 0.3738], ["N", 0.8333, 0.5, 0.3738], ["N", 0.0, 0.8333, 0.3738], ["N", 1.0, 0.3333, 0.3738], ["H", 0.3333, 1.0, 0.3514], ["H", 0.1667, 0.1667, 0.3514], ["H", 0.3333, 0.5, 0.3514], ["H", 0.5, 0.8333, 0.3514], ["H", 0.6667, 0.6667, 0.3514], ["H", 0.6667, 0.1667, 0.3514], ["H", 0.8333, 0.5, 0.3514], ["H", 0.0, 0.8333, 0.3514], ["H", 1.0, 0.3333, 0.3514], ["Ga", 0.0007, 0.4955, 0.0014], ["Ga", 0.1643, 0.836, 0.9983], ["Ga", 0.999, 0.9977, 0.0006], ["Ga", 0.1689, 0.3341, 0.9999], ["Ga", 0.3283, 0.6646, 0.998], ["Ga", 0.3311, 0.1643, 0.9982], ["Ga", 0.4964, 0.4959, 0.9994], ["Ga", 0.6655, 0.8271, 0.0013], ["Ga", 0.4934, 0.9927, 0.0032], ["Ga", 0.6666, 0.3276, 0.0006], ["Ga", 0.8301, 0.6599, 0.0007], ["Ga", 0.829, 0.1593, 0.001], ["N", 0.1652, 0.6685, 0.0135], ["N", 0.3296, 0.9997, 0.0145], ["N", 0.1654, 0.1659, 0.0138], ["N", 0.3334, 0.5026, 0.0141], ["N", 0.497, 0.8257, 0.0137], ["N", 0.4992, 0.3297, 0.013], ["N", 0.6643, 0.6605, 0.0147], ["N", 0.8317, 0.9948, 0.0147], ["N", 0.6633, 0.1598, 0.0152], ["N", 0.8332, 0.4949, 0.0143], ["N", 0.9967, 0.8292, 0.0134], ["N", 0.9979, 0.3261, 0.0139], ["Ga", 0.1672, 0.6679, 0.0566], ["Ga", 0.3321, 0.0005, 0.0571], ["Ga", 0.1669, 0.167, 0.0567], ["Ga", 0.3338, 0.5012, 0.0568], ["Ga", 0.4992, 0.8312, 0.057], ["Ga", 0.4995, 0.3326, 0.0564], ["Ga", 0.6661, 0.6654, 0.0572], ["Ga", 0.8335, 0.9994, 0.0574], ["Ga", 0.6666, 0.1662, 0.0576], ["Ga", 0.8334, 0.4994, 0.0572], ["Ga", 1.0, 0.8327, 0.0567], ["Ga", 0.0001, 0.3321, 0.057], ["N", 0.0, 0.5, 0.0711], ["N", 0.1667, 0.8333, 0.0711], ["N", 0.0, 0.0, 0.0711], ["N", 0.1667, 0.3333, 0.0711], ["N", 0.3333, 0.6667, 0.0711], ["N", 0.3333, 0.1667, 0.0711], ["N", 0.5, 0.5, 0.0711], ["N", 0.6667, 0.8333, 0.0711], ["N", 0.5, 0.0, 0.0711], ["N", 0.6667, 0.3333, 0.0711], ["N", 0.8333, 0.6667, 0.0711], ["N", 0.8333, 0.1667, 0.0711], ["Ga", 0.0, 0.5, 0.114], ["Ga", 0.1667, 0.8333, 0.114], ["Ga", 0.0, 0.0, 0.114], ["Ga", 0.1667, 0.3333, 0.114], ["Ga", 0.3333, 0.6667, 0.114], ["Ga", 0.3333, 0.1667, 0.114], ["Ga", 0.5, 0.5, 0.114], ["Ga", 0.6667, 0.8333, 0.114], ["Ga", 0.5, 0.0, 0.114], ["Ga", 0.6667, 0.3333, 0.114], ["Ga", 0.8333, 0.6667, 0.114], ["Ga", 0.8333, 0.1667, 0.114], ["N", 0.1667, 0.6667, 0.1281], ["N", 0.3333, 1.0, 0.1281], ["N", 0.1667, 0.1667, 0.1281], ["N", 0.3333, 0.5, 0.1281], ["N", 0.5, 0.8333, 0.1281], ["N", 0.5, 0.3333, 0.1281], ["N", 0.6667, 0.6667, 0.1281], ["N", 0.8333, 1.0, 0.1281], ["N", 0.6667, 0.1667, 0.1281], ["N", 0.8333, 0.5, 0.1281], ["N", 0.0, 0.8333, 0.1281], ["N", 1.0, 0.3333, 0.1281], ["Ga", 0.1667, 0.6667, 0.171], ["Ga", 0.3333, 1.0, 0.171], ["Ga", 0.1667, 0.1667, 0.171], ["Ga", 0.3333, 0.5, 0.171], ["Ga", 0.5, 0.8333, 0.171], ["Ga", 0.5, 0.3333, 0.171], ["Ga", 0.6667, 0.6667, 0.171], ["Ga", 0.8333, 1.0, 0.171], ["Ga", 0.6667, 0.1667, 0.171], ["Ga", 0.8333, 0.5, 0.171], ["Ga", 0.0, 0.8333, 0.171], ["Ga", 1.0, 0.3333, 0.171], ["N", 0.0, 0.5, 0.1851], ["N", 0.1667, 0.8333, 0.1851], ["N", 0.0, 0.0, 0.1851], ["N", 0.1667, 0.3333, 0.1851], ["N", 0.3333, 0.6667, 0.1851], ["N", 0.3333, 0.1667, 0.1851], ["N", 0.5, 0.5, 0.1851], ["N", 0.6667, 0.8333, 0.1851], ["N", 0.5, 0.0, 0.1851], ["N", 0.6667, 0.3333, 0.1851], ["N", 0.8333, 0.6667, 0.1851], ["N", 0.8333, 0.1667, 0.1851], ["Ga", 0.0, 0.5, 0.228], ["Ga", 0.1667, 0.8333, 0.228], ["Ga", 0.0, 0.0, 0.228], ["Ga", 0.1667, 0.3333, 0.228], ["Ga", 0.3333, 0.6667, 0.228], ["Ga", 0.3333, 0.1667, 0.228], ["Ga", 0.5, 0.5, 0.228], ["Ga", 0.6667, 0.8333, 0.228], ["Ga", 0.5, 0.0, 0.228], ["Ga", 0.6667, 0.3333, 0.228], ["Ga", 0.8333, 0.6667, 0.228], ["Ga", 0.8333, 0.1667, 0.228], ["N", 0.1667, 0.6667, 0.2421], ["N", 0.3333, 1.0, 0.2421], ["N", 0.1667, 0.1667, 0.2421], ["N", 0.3333, 0.5, 0.2421], ["N", 0.5, 0.8333, 0.2421], ["N", 0.5, 0.3333, 0.2421], ["N", 0.6667, 0.6667, 0.2421], ["N", 0.8333, 1.0, 0.2421], ["N", 0.6667, 0.1667, 0.2421], ["N", 0.8333, 0.5, 0.2421], ["N", 0.0, 0.8333, 0.2421], ["N", 1.0, 0.3333, 0.2421], ["H", 0.3333, 1.0, 0.2645], ["H", 0.1667, 0.1667, 0.2645], ["H", 0.3333, 0.5, 0.2645], ["H", 0.5, 0.8333, 0.2645], ["H", 0.6667, 0.6667, 0.2645], ["H", 0.6667, 0.1667, 0.2645], ["H", 0.8333, 0.5, 0.2645], ["H", 0.0, 0.8333, 0.2645], ["H", 1.0, 0.3333, 0.2645], ["O", 0.1525, 0.7749, 0.8577], ["Al", 0.8413, 0.0275, 0.6816], ["O", 0.3394, 0.8791, 0.9064], ["O", 0.0304, 0.7755, 0.7189], ["O", 0.0826, 0.9353, 0.7628], ["O", 0.1889, 0.879, 0.9582], ["Al", 0.1636, 0.4814, 0.7386], ["Al", 0.1607, 0.4986, 0.942], ["Al", 0.1562, 0.2103, 0.7132], ["O", 0.8321, 0.1721, 0.6566], ["Al", 0.9444, 0.5995, 0.7312], ["Al", 0.8226, 0.1184, 0.8771], ["In", 0.9682, 0.6277, 0.831], ["O", 0.858, 0.6642, 0.658], ["O", 0.3092, 0.6282, 0.7542], ["Al", 0.6571, 0.266, 0.889], ["Al", 0.6735, 0.8241, 0.8865], ["Al", 0.6098, 0.9581, 0.8369], ["O", 0.4655, 0.2989, 0.8204], ["Al", 0.121, 0.9857, 0.7991], ["Al", 0.2106, 0.4911, 0.8254], ["Al", 0.5082, 0.7773, 0.677], ["Al", 0.2645, 0.8372, 0.8271], ["O", 0.0742, 0.3786, 0.8008], ["O", 0.1875, 0.4936, 0.7014], ["In", 0.6533, 0.1785, 0.6871], ["Al", 0.3072, 0.321, 0.9381], ["O", 0.3715, 0.6602, 0.6541], ["O", 0.0417, 0.4831, 0.847], ["O", 0.8909, 0.6685, 0.8702], ["O", 0.7849, 0.104, 0.961], ["O", 0.8707, 0.1622, 0.7773], ["O", 0.1494, 0.3118, 0.7477], ["O", 0.7774, 0.4315, 0.8235], ["In", 0.0145, 0.9845, 0.8651], ["O", 0.9974, 0.1812, 0.699], ["O", 0.4581, 0.8335, 0.7081], ["Al", 0.625, 0.4552, 0.8244], ["O", 0.8192, 0.8666, 0.775], ["Al", 0.3255, 0.8518, 0.9432], ["O", 0.0697, 0.9022, 0.9053], ["O", 0.1467, 0.0484, 0.7095], ["O", 0.3033, 0.1728, 0.9584], ["O", 0.5424, 0.8646, 0.7581], ["Al", 0.4322, 0.5197, 0.8741], ["Al", 0.4723, 0.7061, 0.732], ["O", 0.7612, 0.1281, 0.8383], ["In", 0.4708, 0.6916, 0.7914], ["Al", 0.4745, 0.9871, 0.8827], ["O", 0.9856, 0.4982, 0.6533], ["In", 0.8651, 0.3004, 0.8124], ["O", 0.4855, 0.9813, 0.9624], ["Al", 0.8425, 0.5038, 0.6693], ["O", 0.5017, 0.6946, 0.8798], ["O", 0.7018, 0.6902, 0.9094], ["In", 0.8479, 0.4861, 0.9381], ["O", 0.5954, 0.1222, 0.9127], ["O", 0.1591, 0.1785, 0.9185], ["O", 0.4819, 0.6288, 0.6989], ["O", 0.6938, 0.2992, 0.9614], ["O", 0.6308, 0.9678, 0.8764], ["Al", 0.6584, 0.6467, 0.946], ["Al", 0.8287, 0.9793, 0.9452], ["O", 0.3175, 0.3401, 0.6997], ["O", 0.2087, 0.3833, 0.9604], ["O", 0.1229, 0.4194, 0.9076], ["O", 0.1877, 0.3748, 0.6527], ["O", 0.9761, 0.8876, 0.8225], ["Al", 0.0111, 0.4444, 0.8846], ["O", 0.9514, 0.9863, 0.6562], ["O", 0.5524, 0.6331, 0.7555], ["O", 0.5778, 0.1258, 0.7435], ["Al", 0.4415, 0.32, 0.679], ["In", 0.3547, 0.3143, 0.7832], ["O", 0.8058, 0.9824, 0.9083], ["In", 0.004, 0.8654, 0.6816], ["O", 0.2839, 0.681, 0.811], ["Al", 0.3332, 0.4947, 0.6775], ["O", 0.4929, 0.0156, 0.6576], ["Al", 0.7232, 0.5813, 0.8843], ["O", 0.3691, 0.4004, 0.9038], ["Al", 0.1852, 0.2777, 0.8837], ["Al", 0.518, 0.2447, 0.7415], ["O", 0.5464, 0.2897, 0.7038], ["Al", 0.0522, 0.2327, 0.7804], ["Al", 0.4526, 0.9469, 0.7356], ["O", 0.0006, 0.1725, 0.8709], ["O", 0.9871, 0.9937, 0.9595], ["Al", 0.0605, 0.7505, 0.8897], ["O", 0.1775, 0.8761, 0.6563], ["O", 0.8322, 0.6429, 0.7517], ["O", 0.7014, 0.4308, 0.9037], ["O", 0.7281, 0.0581, 0.7064], ["O", 0.0173, 0.5874, 0.9073], ["O", 0.8629, 0.4675, 0.7055], ["O", 0.3581, 0.1658, 0.6568], ["Al", 0.6417, 0.1272, 0.9483], ["O", 0.6716, 0.8746, 0.6593], ["O", 0.4375, 0.923, 0.843], ["Al", 0.6669, 0.5788, 0.7665], ["O", 0.2291, 0.1565, 0.8632], ["O", 0.6959, 0.6215, 0.8061], ["O", 0.7976, 0.6229, 0.9605], ["O", 0.7927, 0.8595, 0.857], ["O", 0.3518, 0.4825, 0.8039], ["O", 0.1436, 0.1598, 0.7974], ["Al", 0.2229, 0.9838, 0.7366], ["Al", 0.3664, 0.156, 0.8437], ["O", 0.5733, 0.395, 0.7656], ["O", 0.6322, 0.8411, 0.816], ["In", 0.0158, 0.3522, 0.676], ["O", 0.4691, 0.4607, 0.6558], ["O", 0.0579, 0.558, 0.752], ["O", 0.8341, 0.2894, 0.8873], ["O", 0.6932, 0.3499, 0.6556], ["O", 0.3514, 0.9969, 0.7095], ["O", 0.2623, 0.4327, 0.8576], ["O", 0.5005, 0.5011, 0.9587], ["O", 0.1107, 0.7479, 0.7998], ["O", 0.2713, 0.0073, 0.8198], ["O", 0.5025, 0.1615, 0.8677], ["In", 0.7567, 0.9933, 0.7483], ["Al", 0.2032, 0.7034, 0.7724], ["O", 0.3402, 0.1626, 0.7532], ["Al", 0.3364, 0.0047, 0.6719], ["O", 0.2929, 0.873, 0.757], ["Al", 0.1393, 0.0245, 0.936], ["Al", 0.9162, 0.8353, 0.7454], ["O", 0.5845, 0.5066, 0.8594], ["O", 0.8509, 0.9006, 0.7161], ["Al", 0.7881, 0.82, 0.8143], ["O", 0.6933, 0.8142, 0.9608], ["O", 0.2922, 0.6772, 0.9565], ["O", 0.0085, 0.4788, 0.9612]]}, "definitions": "The barrier for holes is the channel's valence edge less the insulator's, and that for electrons is the insulator's conduction edge less the channel's. By our own rule, the glass's valence edge passes over one filled level for every 20 anions, which in oxides usually puts it 0.2 to 0.7 eV under the highest, and with nitrogen can put it further. Its conduction edge passes over up to as many empty levels that are spread over fewer than ten atoms.", "run_times": ["r²SCAN and HSE06 on the channel's crystal (4 atoms): 11 s on 16 vCPUs (Intel Xeon).", "melt, quench and vibrations of the glass with PET-MAD, 6 runs (125 atoms): 2,620 to 3,454 s each on 4 vCPUs (AMD EPYC).", "r²SCAN relaxation of the glass in the DFT code, 6 runs (125 atoms): 129 to 639 s each on 16 vCPUs (AMD EPYC, Intel Xeon).", "levels of the glass in the DFT code, once with HSE06 and twice with dielectric-dependent PBE0, 6 runs (125 atoms): 150 to 293 s each on 16 vCPUs (AMD EPYC, Intel Xeon).", "melt and quench of the insulator on the channel with PET-MAD, 10 runs (302 atoms): 813 to 5,511 s each on 16 vCPUs (AMD EPYC, Intel Xeon).", "r²SCAN relaxation of the stack in the DFT code, 10 runs (392 atoms): 219 to 1,304 s each on 16 vCPUs (AMD EPYC, Intel Xeon)."]}